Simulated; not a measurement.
{"formula": "Sr3YPt8", "space_group": "R3m", "property": "optical response and colour of a metal", "method": {"name": "r²SCAN", "program": "dft", "known_error": "In our tests on 21 metals, its reflectance near 633 nm missed the measured one by 4 percentage points in the median, but by 19 to 28 in copper, TiN and AuAl₂, and in an earlier test by 38 in VN."}, "notes": ["The spectrum is that of independent particles, without local fields or spin–orbit coupling. The free electrons' damping isn't calculated, but taken as 0.1 eV. The transitions between bands are smeared by 0.1 eV, and their lifetimes, which would smooth peaks and dips, are left out.", "A reflectance is a flat surface's at normal incidence, and the colour is that of its mirror reflection in daylight. They and ε are means over polarisations. The film is free-standing and has that mean ε, and the sunlight is AM1.5G. The sphere is far smaller than the wavelength, and a value for a range is a mean over photon energy.", "The lowest plasmon is taken as the first energy at which ε₁ rises through zero with an ε₂ under 2, or under 5 if that zero is sharp."], "values": {"unscreened_plasma_energy_of_free_electrons_eV": 4.18, "polarisation_of_plasmon_and_onset": "none, as they are those of the mean ε", "lowest_plasmon_eV": null, "interband_onset_eV": null, "reflectance_percent": {"450 nm": 53, "550 nm": 60, "633 nm": 58, "650 nm": 58}, "permittivity_at_633_nm": {"ε1": -3.7, "ε2": 21}, "interband_ε2": {"0.5 eV": 34, "0.75 eV": 26, "1 eV": 26, "1.25 eV": 25, "1.5 eV": 33, "2 eV": 21, "3 eV": 10, "5 eV": 5.6}, "plasmonic_quality_−ε1/ε2_at_633_nm": 0.17, "colour_CIELAB": {"L*": 81, "a*": -1, "b*": 6, "C*": 6}, "sunlight_absorbed_by_an_opaque_piece_percent": 40, "daylight_through_a_10_nm_film_percent": 25, "width_of_hyperbolic_range_eV": 0.0, "absorption_of_a_small_sphere_in_water_um2_per_um3": {"400 to 700 nm": 19, "700 to 1350 nm": 5.0}, "mean_interband_ε2_from_800_to_2500_nm": 27}, "structure": {"cell": {"a": 5.501, "c": 26.919}, "sites": [["Sr", "3a", 0, 0, 0], ["Sr", "3a", 0, 0, 0.1244], ["Sr", "3a", 0, 0, 0.497], ["Y", "3a", 0, 0, 0.6226], ["Pt", "3a", 0, 0, 0.3108], ["Pt", "3a", 0, 0, 0.8112], ["Pt", "9b", 0.165, 0.835, 0.8966], ["Pt", "9b", 0.1685, 0.8315, 0.3921]], "relaxed_in": "r²SCAN", "starting_structure": "a calculated one from the Alexandria database"}, "ground_state": {"method": "r²SCAN", "program": "dft", "energy_above_hull_meV_per_atom": 31, "magnetic_order": "none"}, "notes_on_the_results": {"notes": ["The mean ε₁ first rises through zero at 1.20 eV, but with an ε₂ of 27 that is too damped to count as a plasmon. The mean ε has no plasmon up to 24 eV.", "Up to 8 eV, the mean ε₂ of the transitions between bands has a local peak of 5.5 at 7.4 eV. It is already over 1 at 0.3 eV, the lowest energy that is looked at, so no onset is given.", "The absorption of a small sphere of it in water has no strong, clear peak between 0.5 and 5 eV, but rises to 77 μm² per μm³ by 5 eV. The sphere's plasmon needs ε₁ near −3.5 and a small ε₂.", "From 5.92 eV to 6.06 eV, ε₁ is negative for one polarisation and positive for another. But to count as hyperbolic it has to be larger in size than ε₂ in both, and no such range is 0.05 eV wide. Within that stretch it comes nearest at 6.00 eV, where ε is −0.06 + 4.6i across c and 0.10 + 4.8i along c."]}, "run_times": {"this_property": ["r²SCAN single point with independent-particle optics (12 atoms, 256 k-points, 222 bands, k·p interpolation between the k-points): 3.3 min on 4 vCPUs (AMD EPYC)."]}}